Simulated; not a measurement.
{"formula": "AgAuTe4", "space_group": "P2/c", "property": "a first look at the mean thermal expansion and, from orthorhombic up, each axis's", "method": {"name": "quasi-harmonic phonons in a learned potential, starting from the crystal as relaxed in r²SCAN+rVV10", "program": "the learned potential PET-OMat", "settings": {"potential": "PET-OMat"}, "run_in": "PET-OMat", "by_quantity": ["bulk modulus: PET-OMat, Reuss's bound at 300 K, on a structure that the potential relaxed and DFT didn't", "Grüneisen parameter: PET-OMat, quasi-harmonic to first order, on a structure that the potential relaxed and DFT didn't, at 300 K", "heat capacity: PET-OMat, quasi-harmonic to first order, at constant pressure, on a structure that the potential relaxed and DFT didn't, at 300 K", "linear thermal expansion: PET-OMat, quasi-harmonic to first order, on a structure that the potential relaxed and DFT didn't, at 300 K; a mean over directions"], "in_general": "The potential, not DFT, relaxes the crystal, whose phonons are calculated with it pulled and pushed. Grüneisen's relation gives the expansion, at the volume of 0 K. A potential's phonons can change erratically with strain. Which axis expands most is often wrong. The potential gives the forces and stresses. Our own scripts relax the crystal and take its compliance and force constants by finite differences, phonopy interpolates those, and the scripts sum over the modes.", "caveats": ["This first-order formula was chosen here over the full quasi-harmonic one because it matched measured expansions better, and this crystal may have been among those compared."]}, "structure": {"cell": {"a": 8.928, "b": 4.51, "c": 10.204, "beta": 124.06}, "sites": [["Ag", "2e", 0, 0.0196, 0.25], ["Au", "2b", 0.5, 0.5, 0], ["Te", "4g", 0.2036, 0.4686, 0.2046], ["Te", "4g", 0.3071, 0.0992, 0.0453]], "relaxed_in": "r²SCAN+rVV10", "starting_structure": "a measured one from the Crystallography Open Database"}, "values": {"mean_linear_thermal_expansion_at_300_K_by_a_learned_potential_in_10⁻⁶/K": 25.0, "mean_linear_thermal_expansion_from_300_to_1000_K_by_a_learned_potential_in_10⁻⁶/K": null, "mean_Grüneisen_parameter_at_300_K_by_a_learned_potential": 1.34, "thermal_pressure_coefficient_at_300_K_by_a_learned_potential_in_MPa/K": 1.86, "Reuss_bulk_modulus_at_300_K_by_a_learned_potential_in_GPa": "20.6 (and 25.5 at 0 K without vibrations)", "heat_capacity_at_constant_pressure_at_300_K_by_a_learned_potential_in_J/(K·mol_of_atoms)": 25.2, "thermal_expansion_along_a_at_300_K_by_a_learned_potential_in_10⁻⁶/K": null, "thermal_expansion_along_b_at_300_K_by_a_learned_potential_in_10⁻⁶/K": null, "thermal_expansion_along_c_at_300_K_by_a_learned_potential_in_10⁻⁶/K": null}, "notes_on_the_results": {"notes": ["Thermal expansion, quasi-harmonic to first order, in the learned potential PET-OMat, which learned PBE. The potential itself relaxed the crystal, to 29.23 Å³ per atom, and every value here is for that structure, which DFT didn't relax. The phonons are on a dense mesh, with the crystal pulled and pushed a little. This tool gives the axes only where the symmetry is clearly orthorhombic or higher. It leaves out electrons, spins, defects, melting and other changes of phase, and any anharmonicity beyond the modes' shift with strain.", "At 300 K the mean linear coefficient is 25.0 × 10⁻⁶/K. The mean coefficient is 23.2 at 100 K, 24.7 at 200 K, 25.1 at 400 K, 25.2 at 500 K and 25.2 at 700 K. By 1000 K its mean length has changed by over 1.7%, beyond which this first-order theory isn't trusted. At face value, and if the crystal stays solid, it gives an average of 25.2 from 300 to 1000 K, which isn't counted as a result. The modes and the stiffness are kept as at 0 K, so a real crystal's coefficient usually rises further when hot.", "At 300 K the coefficient is the mean Grüneisen parameter, 1.34, times the heat capacity, 1.39 J/(K cm³), over three times the bulk modulus, 24.8 GPa by Reuss's bound, all at the volume that zero-point motion gives at 0 K. The first two multiply to the thermal pressure coefficient, by which the pressure rises at fixed volume: 1.86 MPa/K.", "The lowest third of the modes, at 45 cm⁻¹ on average and with 53% of their kinetic energy on Te, have a Grüneisen parameter of 2.22, and add 14.0 × 10⁻⁶/K to the mean coefficient. For the middle third (84 cm⁻¹, 75% on Te) those are 1.49 and 9.3, and for the highest (142 cm⁻¹, 72% on Te) 0.28 and 1.7.", "Zero-point motion changes the static crystal's volume by +0.35%, and warming to 300 K by a further +1.96%. That takes the bulk modulus from the static crystal's 25.5 GPa to 20.6. The heat capacity at 300 K is 24.5 J/(K·mol of atoms) at constant volume, and 25.2 at constant pressure."]}, "run_times": {"this_calculation": ["The learned potential PET-OMat, relaxation (12 atoms): 11 s on 4 vCPUs (AMD EPYC).", "The learned potential PET-OMat, relaxation, and quasi-harmonic phonons in supercells (12-atom unit cell): 66 s on 4 vCPUs (AMD EPYC).", "Together these used 5.1 vCPU-minutes."]}}